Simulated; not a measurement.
{"formula": "YScIrAg", "space_group": "F-43m", "property": "optical response and colour of a metal", "method": {"name": "r²SCAN", "program": "dft", "known_error": "In our tests on 21 metals, its reflectance near 633 nm missed the measured one by 4 percentage points in the median, but by 19 to 28 in copper, TiN and AuAl₂, and in an earlier test by 38 in VN."}, "notes": ["The spectrum is that of independent particles, without local fields or spin–orbit coupling. The free electrons' damping isn't calculated, but taken as 0.1 eV. The transitions between bands are smeared by 0.1 eV, and their lifetimes, which would smooth peaks and dips, are left out.", "A reflectance is a flat surface's at normal incidence, and the colour is that of its mirror reflection in daylight. They and ε are means over polarisations. The film is free-standing and has that mean ε, and the sunlight is AM1.5G. The sphere is far smaller than the wavelength, and a value for a range is a mean over photon energy.", "r²SCAN puts the filled d bands of Ag too high, so any transitions from them begin too low, in a true metal by some tenths of an eV.", "The lowest plasmon is taken as the first energy at which ε₁ rises through zero with an ε₂ under 2, or under 5 if that zero is sharp. The strongest peak of energy loss can lie far higher. Over 8 eV ε₁ often grazes zero, so the plasmon can be many eV wide, and another zero could have counted. Its energy hasn't been tested against measurement."], "values": {"unscreened_plasma_energy_of_free_electrons_eV": 4.86, "lowest_plasmon_eV": 12.51, "interband_onset_eV": null, "reflectance_percent": {"450 nm": 37, "550 nm": 45, "633 nm": 47, "650 nm": 47}, "permittivity_at_633_nm": {"ε1": -0.6, "ε2": 13}, "interband_ε2": {"0.5 eV": 42, "0.75 eV": 49, "1 eV": 25, "1.25 eV": 12, "1.5 eV": 9.5, "2 eV": 12, "3 eV": 9.4, "5 eV": 10}, "plasmonic_quality_−ε1/ε2_at_633_nm": 0.05, "colour_CIELAB": {"L*": 72, "a*": 1, "b*": 8, "C*": 8}, "sunlight_absorbed_by_an_opaque_piece_percent": 44, "daylight_through_a_10_nm_film_percent": 38, "absorption_of_a_small_sphere_in_water_um2_per_um3": {"400 to 700 nm": 21, "700 to 1350 nm": 8.9}, "mean_interband_ε2_from_800_to_2500_nm": 27}, "structure": {"cell": {"a": 6.815}, "sites": [["Y", "4a", 0, 0, 0], ["Sc", "4b", 0.5, 0.5, 0.5], ["Ir", "4c", 0.25, 0.25, 0.25], ["Ag", "4d", 0.75, 0.75, 0.75]], "relaxed_in": "r²SCAN", "starting_structure": "a calculated one from the Alexandria database"}, "ground_state": {"method": "r²SCAN", "program": "dft", "energy_above_hull_meV_per_atom": 92, "magnetic_order": "none"}, "notes_on_the_results": {"notes": ["The mean ε₁ first rises through zero at 2.37 eV, but with an ε₂ of 9.7 that is too damped to count as a plasmon. The lowest zero that is sharp, or has little loss, is the plasmon at 12.51 eV.", "Up to 8 eV, the mean ε₂ of the transitions between bands has local peaks of 13 at 1.9 eV, 14 at 4.7 eV and 8.5 at 6.2 eV. It is already over 1 at 0.3 eV, the lowest energy that is looked at, so no onset is given. A clear window, in which it stays under 1 just above the plasmon, is looked for only where the plasmon lies under 5 eV.", "Between 0.5 and 5 eV, a small sphere of it in water absorbs with its most prominent peak at 4.24 eV, where its cross-section for each volume is 33 μm² per μm³ and ε is 2.6 + 10i. By 5 eV that cross-section has risen further, to 52. The sphere's plasmon needs ε₁ near −3.5 and a small ε₂."]}, "run_times": {"this_property": ["r²SCAN single point with independent-particle optics (4 atoms, 9×9×9 k-mesh, 69 bands, k·p interpolation between the k-points): 27 s on 4 vCPUs (Intel Xeon)."]}}